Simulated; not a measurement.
{"formula": "Zr2TiGa2", "space_group": "Immm", "property": "relaxed structure and formation energy", "method": {"name": "r²SCAN", "program": "dft", "known_error": "On alloys and other crystals with few anions or none in our tests, it missed measured formation enthalpies by 0.05 eV per atom and volumes by 1.5% on average. Its competing phases and elements may have used any of our builds. Put on one zero, their energies agreed within 0.13 meV per atom in nine of ten, but about one magnetic run in fifty ended in another state."}, "notes": ["A learned potential took the relaxation's first steps, and DFT finished it. No distortion of lower symmetry was looked for, except any that an order of spins or orbitals brings, so the crystal may be unstable against one.", "The hull is built from a list of measured and predicted phases of these elements, in the same method. Most of those were relaxed by a learned potential and then loosely by DFT, which in a few left the potential's cell as it was.", "In our tests the cohesive energies of 22 transition metals missed by 0.4 eV per atom on average, and a compound carries its elements' errors in proportion.", "The states at the Fermi level are averaged over about 0.1 eV.", "The formation energy is relative to ω-Zr (lower in r²SCAN than its usual form), ω-Ti (lower in r²SCAN than its usual form) and α-Ga."], "caution": "Some of these results are doubtful; see the notes after them.", "structure": {"cell": {"a": 3.896, "b": 5.849, "c": 8.367}, "sites": [["Zr", "4i", 0, 0, 0.2892], ["Ti", "2b", 0, 0.5, 0.5], ["Ga", "4g", 0, 0.2887, 0]], "relaxed_in": "r²SCAN", "before_relaxation": {"source": "a calculated one from the Alexandria database", "space_group": "Immm", "cell": {"a": 3.958, "b": 5.798, "c": 8.36}, "sites": [["Zr", "4i", 0, 0, 0.2953], ["Ti", "2b", 0, 0.5, 0.5], ["Ga", "4g", 0, 0.2825, 0]]}}, "values": {"formation_energy_eV_per_atom": -0.55, "energy_above_hull_meV_per_atom": 68, "cohesive_energy_eV_per_atom": 4.9, "band_gap_eV": 0.0, "states_at_fermi_level_per_eV_per_atom": 0.62, "unenhanced_sommerfeld_coefficient_mJ_per_K2_per_mol_of_atoms": 1.47, "density_g_per_cm3": 6.44, "volume_Å3_per_atom": 19.06, "magnetic_order": "antiferromagnetic", "kind_of_order_is_decided_in_this_method": false, "net_moment_μB_per_formula_unit": 0.0, "dimensions_of_bonding": 3, "is_polar": false, "nearest_neighbours_Å": {"Ga–Ga": 2.47, "Ti–Ga": 2.58, "Zr–Ga": 2.9}, "neighbours": {"Zr": "6 Ga (4 at 2.90 and 2 at 2.95 Å), 4 Ti (2 at 3.11 and 2 at 3.42 Å) and 5 Zr (1 at 3.53 and 4 at 3.57 Å)", "Ti": "4 Ga at 2.58 Å and 8 Zr (4 at 3.11 and 4 at 3.42 Å)", "Ga": "1 Ga at 2.47 Å, 2 Ti at 2.58 Å and 6 Zr (4 at 2.90 and 2 at 2.95 Å)"}, "shortest_distances_of_other_pairs_Å": {"Ti–Ti": 3.9}, "lowest_mixture_of_other_formulas": [{"formula": "Zr3Ti2Ga3", "space_group": "P6_3/mcm", "share_of_atoms": 0.8, "formation_energy_eV_per_atom": -0.591, "structure_is_from": "the Materials Project"}, {"formula": "ZrGa", "space_group": "I4_1/amd", "share_of_atoms": 0.2, "formation_energy_eV_per_atom": -0.724, "structure_is_from": "the Materials Project"}], "energy_above_that_mixture_meV_per_atom": 68}, "notes_on_the_results": {"notes": ["Another structure of this formula, one from Alexandria in space group P4/mbm, lies 64 meV per atom below the crystal. That structure has a formation energy of −0.614 eV per atom and 19.0 Å³ per atom, and is listed with 10 atoms in its primitive cell. On its own mesh of k-points, that structure's gap is zero in r²SCAN.", "The magnetic order is undecided, since the lowest states are too close to rank with confidence. Only some starts reach its moments, and DFT often gives such a metal moments that the real one lacks, so this one's may not be real."]}, "run_times": {"relaxation_and_ground_state": ["The learned potential PET-MAD, first guess at the structure, which DFT may not use (5 atoms): 10 s on 4 vCPUs (Intel Xeon).", "r²SCAN single point, 12 runs: from 6 s (5 atoms, 576 k-points, light settings) to 28 s (5 atoms, 864 k-points, spin-polarised) on 4 vCPUs (Intel Xeon), summing to 2.7 min.", "r²SCAN single point, 8 runs (10 atoms, spin-polarised): from 5 s (270 k-points, light settings) to 37 s (288 k-points, light settings) on 16 vCPUs, summing to 2.1 min.", "r²SCAN relaxation, 4 runs (spin-polarised): from 12 s (5 atoms, 576 k-points, 5 steps) to 23 s (5 atoms, 576 k-points, 6 steps) on 16 vCPUs, summing to 70 s.", "r²SCAN single point with band energies (10 atoms, 432 k-points, bands at 226 k-points, spin-polarised): 29 s on 16 vCPUs (Intel Xeon).", "Together these used 71 vCPU-minutes."]}}